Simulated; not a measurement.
{"formula": "Sr2Ir2Zn3", "space_group": "C2/m", "property": "plasma frequency and Fermi velocity", "method": {"name": "r²SCAN", "program": "The DFT code and BoltzTraP2 26.3.1", "known_error": "In our tests on 28 metals, its plasma frequencies missed the measured ones by 13% in the median and were mostly too high, most of all in the magnets Fe and FeSn, at 1.7 and 2.6 times the measured."}, "notes": ["BoltzTraP2 interpolated the bands from 1024 irreducible k-points. The sums over the Fermi surface are at 300 K, without spin–orbit coupling. The plasma frequency is Drude's, unscreened. All electrons are taken to have one mean free path λ, which isn't calculated. Correlations that make electrons heavier are left out."], "values": {"plasma_frequency_eV": 3.58, "rms_fermi_velocity_1e5_m_per_s": 4.81, "resistivity_times_mean_free_path_1e-16_ohm_m2": 19.6, "lowest_plasma_frequency_eV": 2.48, "highest_plasma_frequency_eV": 4.46, "resistivity_times_mean_free_path_along_best_axis_1e-16_ohm_m2": 14.5, "resistivity_times_mean_free_path_along_worst_axis_1e-16_ohm_m2": 32.7}, "structure": {"cell": {"a": 10.985, "b": 4.206, "c": 7.37, "beta": 119.32}, "sites": [["Sr", "4i", 0.3628, 0, 0.231], ["Ir", "4i", 0.3724, 0, 0.8055], ["Zn", "2a", 0, 0, 0], ["Zn", "4i", 0.1678, 0, 0.4267]], "relaxed_in": "r²SCAN", "starting_structure": "a calculated one from the Alexandria database"}, "ground_state": {"method": "r²SCAN", "program": "dft", "energy_above_hull_meV_per_atom": 9, "magnetic_order": "none"}, "notes_on_the_results": {"notes": ["The plasma frequency is 4.46 eV along b, 3.53 at 17° from the normal to the ab plane and 2.48 at 17° from a, with a root mean square of 3.58. On their own k-mesh, these sums have 0.45 states per eV and atom at the Fermi level.", "The resistivity times λ is 14.5 × 10⁻¹⁶ Ω m² along b, 18.7 at 19° from the normal to the ab plane and 32.7 at 19° from a, with a harmonic mean of 19.6."]}, "run_times": {"this_property": ["r²SCAN single point with band energies, 5 runs (7 atoms, 288 k-points): from 10 s (bands at 352 k-points) to 18 s (bands at 1,024 k-points) on 16 vCPUs (AMD EPYC), summing to 61 s.", "BoltzTraP2, band interpolation and Boltzmann transport, 3 runs (7 atoms, 4 bands): from 4 s (144 irreducible k-points) to 6 s (1,024 irreducible k-points) on 4 vCPUs (Intel Xeon), summing to 14 s.", "Together these used 17 vCPU-minutes."]}}